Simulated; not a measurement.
{"formula": "SrTiO3", "space_group": "Pm-3m", "property": "the elastic constants, and the bulk, shear and Young's moduli, in a hybrid", "method": {"name": "small strains in a hybrid, starting from the crystal as relaxed in B3LYP", "program": "dft", "run_in": "B3LYP", "as_run": ["The DFT code strained the relaxed crystal in B3LYP. Its stresses are corrected for a coarse k-mesh by runs of r²SCAN."], "in_general": "The crystal is strained slightly along each independent direction, in the hybrid that relaxed it and its own magnetic order. Each cell's atoms are relaxed on a coarse k-mesh, and r²SCAN's change of stress on a fine one corrects for that, except in a magnetic or correlated insulator, or where a strain nearly closes r²SCAN's gap. The moduli are Hill's means at 0 K. The DFT code relaxes the crystal and each strained cell's atoms, and gives the stresses. Our own scripts combine them and fit the constants."}, "notes": ["The DFT code strained the relaxed crystal in B3LYP. Its stresses are corrected for a coarse k-mesh by runs of r²SCAN."], "values": {"bulk_modulus_in_GPa": 183, "shear_modulus_in_GPa": 117, "Young's_modulus_in_GPa": 289}, "structure": {"cell": {"a": 3.928}, "sites": [["Sr", "1a", 0, 0, 0], ["Ti", "1b", 0.5, 0.5, 0.5], ["O", "3c", 0, 0.5, 0.5]], "relaxed_in": "B3LYP", "starting_structure": "a measured one from the Crystallography Open Database"}, "notes_on_the_results": {"notes": ["Elastic constants in GPa (atoms relaxed under strains of about 1%): C₁₁ = 330, C₁₂ = 110, C₄₄ = 122.", "A polycrystal, by Hill's mean: bulk modulus 183 GPa, shear modulus 117 GPa, Young's modulus 289 GPa, Poisson's ratio 0.24.", "Held at the hybrid's lattice and not its own, and with its atoms relaxed, r²SCAN gives a bulk modulus of 176 GPa and a shear modulus of 117 GPa."]}, "run_times": {"this_calculation": ["r²SCAN relaxation in a fixed cell for the elastic constants, 3 runs (5 atoms, 500 k-points, 1 step): 4 to 9 s each on 4 vCPUs (Intel Xeon), summing to 22 s.", "B3LYP relaxation in a fixed cell for the elastic constants, 2 runs (5 atoms, 5×5×5 k-mesh, 1 step): 7 to 14 s each on 16 vCPUs.", "r²SCAN single point for the elastic constants, 4 runs (5 atoms): from 3 s (5×5×5 k-mesh) to 5 s (500 k-points) on 4 vCPUs (Intel Xeon), summing to 16 s.", "Together these used 8.1 vCPU-minutes."]}}